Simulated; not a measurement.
{"reaction": "Ru(allyl)2(cod) → Ru(allyl)2 + cod", "what": "Loss of cod from bis(allyl)(1,5-cyclooctadiene)ruthenium as a neutral molecule, in the gas", "ligands": {"allyl": "allyl", "cod": "1,5-cyclooctadiene"}, "about": "Each species is calculated as one uncharged molecule in vacuum, in its lowest form found, whatever its form in a real solid, liquid or vapour. Molecules are chosen to fill series, and some have never been made.", "method": {"program": "The DFT code, in Gaussian basis sets, with all electrons and scalar relativity (X2C).", "structures": "Shapes, conformers and spins were searched with the learned potential OrbMol-v2. The lowest few of each spin were then relaxed in PBE0-D3(BJ), which also gave the harmonic vibrations. That used x2c-TZVPPall on C and H, and the energies' basis on other atoms.", "energies": "Single points on those structures, each with a search for lower electronic states, in x2c-TZVPPall (quadruple zeta from K on) with added diffuse functions, and with no counterpoise correction. Open shells are unrestricted, and so is a singlet where that lowers it. Each species has the spin that is lowest in ωB97M-V, which is the main method. ωB97M(2) is a double hybrid. Its second-order term can fail badly for a partly filled d shell, above all in the first row.", "CCSD(T)": "On restricted Hartree–Fock orbitals, in x2c-TZVPPall, plus MP2's change on going to x2c-QZVPPall with added diffuse functions. Hf to Hg instead have cc-pwCVTZ-PP and cc-pwCVQZ-PP, with core potentials. The valence is correlated, with any shells just under it, and the rest is frozen. It isn't extrapolated to a complete basis.", "thermal_terms": "An ideal gas at 1 bar, of rigid rotors with PBE0-D3(BJ)'s unscaled harmonic vibrations. The entropy of modes under about 100 cm⁻¹ is damped by Grimme's formula. Only one conformer counts, so entropies and free energies of floppy molecules are rough. All the methods share these terms, and the spin–orbit shift.", "charges_and_bond_orders": "Intrinsic charges and spin populations come from the DFT code's own form of intrinsic atomic orbitals, and bond orders are Wiberg–Mayer indices in similar orbitals.", "spin_orbit_coupling": "Its shift is that of self-consistent two-component PBE0, in a triple-zeta basis with spin–orbit core potentials on heavy atoms. A light degenerate radical has its first-order lowering instead, and a free F, Cl or Br atom has its hydride's shift plus that lowering (an atom's from the DFT code's built-in PBE atom)."}, "check_against_measurements": "This reaction counts as unchecked, as the check had too few cases like it. On 25 measured binding enthalpies of neutral ligands (mostly CO on transition metals, and amines and ethers on group 13), ωB97M-V is off by a mean of 13 kJ/mol (12%), and misses the marks that were set beforehand.", "check_of_the_search": "Of 139 random reactions that were searched again, with 2.5 times the effort and other random starts, 0 of 263 species and 2 of 32 saddles came out over 4 kJ/mol lower. The largest fall in a barrier was 41 kJ/mol (13%). The reaction enthalpies moved by a mean of 0.1 kJ/mol (0.04%). That leaves out 1 whose repeat hadn't ended.", "doubts": ["Some of these results are doubtful; see the notes after them."], "products_less_reactants": {"enthalpy_at_298_K_kJ_per_mol": {"ωB97M-V": 230.5, "PBE0-D3(BJ)": 232.5, "r²SCAN-D4": 240.2, "ωB97M(2)": 277.6, "CCSD(T)": 259.2}, "agreement": "The 5 values agree on its sign. They span 47 kJ/mol, or 20% of ωB97M-V's.", "its_parts_kJ_per_mol": {"ωB97M-V electronic energy": 244.4, "spin–orbit shift": -0.4, "PBE0-D3(BJ) zero-point energy": -18.2, "heating to 298 K": 4.7}, "PBE0-D3(BJ)_entropy_at_298_K_J_per_mol_K": 236, "ωB97M-V_Gibbs_energy_at_1_bar_kJ_per_mol": {"298 K": 160, "500 K": 114, "700 K": 68}, "D3(BJ)_dispersion's_part_of_PBE0's_value_kJ_per_mol": 45.1}, "the_broken_bond_in_PBE0-D3(BJ)": {"ligand": "cod", "binds": "by 4 of its 4 possible donor atoms", "distances_Å": {"Ru–C": [2.189, 2.19, 2.194, 2.195]}, "sum_of_those_bonds'_orders": 1.79, "ligand's_intrinsic_charge_e": -0.28, "ligand's_Bader_charge_e": -0.26, "electronic_energy_to_part_the_unrelaxed_fragments_kJ_per_mol": 463, "their_relaxation_afterwards_kJ_per_mol": {"the rest": -99, "the ligand": -116}}, "ceilings_on_the_rate": {"method": "A rough ceiling, as no path was searched: the equilibrium constant, times the rate at which the two products would rejoin if every collision of hard spheres 5 Å across did so, and at most kT/h. A barrier to rejoining, a change of spin or the need to line up makes the real rate lower, perhaps by powers of ten. It's the forward rate alone, in the high-pressure limit, so a small molecule at a reactor's pressure can be far slower, and a surface far faster. The rates aren't checked against measurements, and an error of 10 kJ/mol changes one 8-fold at 300 °C. The methods share their entropies, whose error can be tenfold too, and isn't in the spread.", "200 °C": {"log10_of_the_rate_per_s": {"ωB97M-V": -3.6, "PBE0-D3(BJ)": -3.8, "r²SCAN-D4": -4.6, "ωB97M(2)": -8.8, "CCSD(T)": -6.7}, "spread_across_methods_in_powers_of_ten": 5.2, "in_ωB97M-V": {"set_by": "the products' parting", "ΔH_kJ_per_mol": 230, "log10_of_the_prefactor_of_exp(−ΔH/RT)_per_s": 21.8}}, "300 °C": {"log10_of_the_rate_per_s": {"ωB97M-V": 0.8, "PBE0-D3(BJ)": 0.6, "r²SCAN-D4": -0.1, "ωB97M(2)": -3.5, "CCSD(T)": -1.8}, "spread_across_methods_in_powers_of_ten": 4.3, "in_ωB97M-V": {"set_by": "the products' parting", "ΔH_kJ_per_mol": 229, "log10_of_the_prefactor_of_exp(−ΔH/RT)_per_s": 21.6}}, "400 °C": {"log10_of_the_rate_per_s": {"ωB97M-V": 3.8, "PBE0-D3(BJ)": 3.7, "r²SCAN-D4": 3.1, "ωB97M(2)": 0.2, "CCSD(T)": 1.6}, "spread_across_methods_in_powers_of_ten": 3.7, "in_ωB97M-V": {"set_by": "the products' parting", "ΔH_kJ_per_mol": 227, "log10_of_the_prefactor_of_exp(−ΔH/RT)_per_s": 21.5}}}, "species": [{"species": "Ru(allyl)2(cod)", "name": "bis(allyl)(1,5-cyclooctadiene)ruthenium", "formula": "C14H22Ru", "spin": "singlet", "spins_tried": ["singlet", "triplet", "quintet"], "starts_relaxed": {"by the learned potential": 62, "by DFT, until clearly higher": 6}, "in_PBE0-D3(BJ)": {"bonds_to_the_centre": [{"ligand": "allyl", "count": 2, "binds": "by 3 of its 3 possible donor atoms", "distances_Å": {"Ru–C": [2.168, 2.202, 2.249]}, "sum_of_those_bonds'_orders": 1.2, "ligand's_intrinsic_charge_e": -0.25}, {"ligand": "cod", "count": 1, "binds": "by 4 of its 4 possible donor atoms", "distances_Å": {"Ru–C": [2.189, 2.19, 2.194, 2.195]}, "sum_of_those_bonds'_orders": 1.79, "ligand's_intrinsic_charge_e": -0.28}], "angles_degrees": {"allyl–Ru–allyl": [106], "allyl–Ru–cod": [127]}, "centre's_charge_e": {"intrinsic": 0.79, "Bader": 0.73}, "dipole_moment_D": 0.2, "highest_filled_level_eV": -6.08, "orbital_gap_eV": 5.86, "zero_point_energy_kJ_per_mol": 861.6, "entropy_at_298_K_J_per_mol_K": 477, "strongest_harmonic_infrared_bands_[cm⁻¹,km/mol]": [[3009, 116], [3064, 96], [3100, 56], [3153, 45], [3165, 94]], "atoms_Å": "Ru 0.000 0.000 0.000; C 0.279 -0.864 2.007; C 1.277 -1.337 1.134; C 0.953 -2.037 -0.038; H 0.585 -0.213 2.819; H -0.595 -1.464 2.225; H 2.284 -0.947 1.237; H 0.149 -2.758 -0.049; H 1.746 -2.222 -0.754; C 0.034 2.129 0.723; C 1.324 1.579 0.671; C 1.856 1.062 -0.525; H -0.341 2.740 -0.086; H -0.386 2.348 1.697; H 1.813 1.328 1.607; H 1.686 1.565 -1.469; H 2.798 0.527 -0.471; C -2.267 1.277 -1.759; C -2.847 1.140 -0.351; C -2.138 0.094 0.465; C -1.844 -1.190 -0.010; C -2.252 -1.700 -1.377; C -1.156 -1.514 -2.427; C -0.286 -0.320 -2.147; C -0.789 0.944 -1.817; H -2.411 2.300 -2.112; H -2.811 0.646 -2.465; H -2.758 2.095 0.170; H -3.921 0.916 -0.395; H -2.246 0.211 1.538; H -1.746 -1.968 0.739; H -3.175 -1.208 -1.690; H -2.500 -2.761 -1.298; H -1.592 -1.432 -3.432; H -0.520 -2.401 -2.446; H 0.692 -0.356 -2.616; H -0.157 1.791 -2.059"}}, {"species": "Ru(allyl)2", "name": "bis(allyl)ruthenium", "formula": "C6H10Ru", "spin": "singlet", "spins_tried": ["singlet", "triplet", "quintet"], "electronic_energies_of_other_low_spins_over_this_one_kJ_per_mol": {"triplet": {"ωB97M-V": 8.8, "PBE0-D3(BJ)": 2.8, "r²SCAN-D4": 5.2, "ωB97M(2)": 31.1}}, "starts_relaxed": {"by the learned potential": 74, "by DFT, until clearly higher": 6}, "in_PBE0-D3(BJ)": {"bonds_to_the_centre": [{"ligand": "allyl", "count": 2, "binds": "by 3 of its 3 possible donor atoms", "distances_Å": {"Ru–C": [2.047, 2.102, 2.162]}, "sum_of_those_bonds'_orders": 1.7, "ligand's_intrinsic_charge_e": -0.27}], "angles_degrees": {"allyl–Ru–allyl": [131]}, "centre's_charge_e": {"intrinsic": 0.54, "Bader": 0.59}, "dipole_moment_D": 0.29, "highest_filled_level_eV": -5.51, "orbital_gap_eV": 4.23, "zero_point_energy_kJ_per_mol": 368.6, "entropy_at_298_K_J_per_mol_K": 364, "strongest_harmonic_infrared_bands_[cm⁻¹,km/mol]": [[482, 43], [881, 31], [1523, 33], [3075, 30], [3178, 43]], "atoms_Å": "Ru 0.000 0.000 0.000; C -1.304 1.693 -0.327; C -1.046 1.498 1.039; C 0.323 1.419 1.440; H -2.316 1.617 -0.708; H -0.650 2.359 -0.895; H -1.836 1.178 1.712; H 1.039 2.122 1.005; H 0.556 1.138 2.462; C 1.350 -1.677 0.191; C 0.382 -1.677 1.209; C -0.987 -1.603 0.806; H 2.401 -1.584 0.439; H 1.143 -2.226 -0.730; H 0.663 -1.490 2.240; H -1.751 -1.467 1.564; H -1.317 -2.206 -0.045"}}, {"species": "cod", "name": "1,5-cyclooctadiene", "formula": "C8H12", "smiles": "C1=C\\CC/C=C\\CC/1", "spin": "singlet"}], "notes_on_the_results": {"doubts": ["ωB97M-V's reaction energy is 29 kJ/mol below CCSD(T)'s 273 (both electronic), so the main value is unsure.", "The reaction energy by ωB97M(2) lies 37 kJ/mol outside the range of ωB97M-V, PBE0-D3(BJ) and r²SCAN-D4. Either side may be wrong, as where one determinant describes a species badly.", "In ωB97M-V the triplet of Ru(allyl)2 is only 9 kJ/mol higher, which is too little to be sure of its spin."]}, "run_times": ["search over shapes, conformers and spins, with the learned potential OrbMol-v2, 3 runs (17 to 37 atoms): 30 to 384 s each on 4 vCPUs (AMD EPYC).", "PBE0-D3(BJ) relaxations and vibrations, in the DFT code (37 atoms): 894 s on 16 vCPUs (AMD EPYC).", "single points in four functionals, with PBE0's charges and bond orders, in the DFT code (37 atoms): 345 s on 16 vCPUs (AMD EPYC).", "PBE0-D3(BJ) relaxations and vibrations, in the DFT code, 2 runs (17 to 20 atoms): 44 to 728 s each on 8 vCPUs (AMD EPYC).", "single points in four functionals, with PBE0's charges and bond orders, in the DFT code, 3 runs (17 to 20 atoms): 51 to 421 s each on 8 vCPUs (AMD EPYC).", "PBE0 single points without and with spin–orbit coupling, in the DFT code (37 atoms): 32 s on 16 vCPUs (AMD EPYC).", "CCSD(T) in a triple-zeta basis, and MP2 in a quadruple-zeta one, in the DFT code (37 atoms): 197 s on one H200.", "PBE0 single points without and with spin–orbit coupling, in the DFT code (17 atoms): 32 s on 4 vCPUs (AMD EPYC).", "CCSD(T) in a triple-zeta basis, and MP2 in a quadruple-zeta one, in the DFT code, 2 runs (17 to 20 atoms): 263 to 336 s each on 16 vCPUs (AMD EPYC).", "PBE0 single points without and with spin–orbit coupling, in the DFT code (20 atoms): 7 s on 8 vCPUs (AMD EPYC).", "PBE0-D3(BJ) single points of the two unrelaxed fragments, in the DFT code (17 atoms): 23 s on 16 vCPUs (AMD EPYC)."]}